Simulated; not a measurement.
{"material": "amorphous SiO₂/largely crystalline HfO₂ with an oxide layer of 50% Mg and 50% W, at 3.6×10¹⁴ cations/cm²", "family": "thinner and thicker dipole layers between amorphous silica and largely crystalline hafnia", "design": {"dopant": "Mg", "codopant": "W", "share": 50, "cations": 4}, "added_cations_1e14_per_cm2": {"Mg": 1.81, "W": 1.81}, "method": "Learned potentials made this structure. NEP89 quenched the two films, and PET-MAD relaxed them, and then, with every mass set to 25 u, melted the middle of the stack at 5000 K, held it at 3200 K for 4.5 ps, cooled it to 1400 K in 9 ps and then to 100 K, and relaxed it. r²SCAN at 500 eV (PAW, Γ point, dipole correction) then relaxed it for up to 12 steps, towards 0.12 eV/Å. Atoms tagged 0 stayed where the potentials put them, and those tagged 2 moved as one body. The undoped stacks' and crystalline oxides' values were calculated beforehand in the DFT code, with the same PAW files. A threshold shift is the vacuum step of a blank, which is the same stack with a layer of HfO₂, less this stack's. The blank's layer has as many cations as this one. What HSE06 adds to the blank is taken from a blank with eight. No cell was tested for whether bonds still join the silica to the hafnia.", "check_against_measurements": "At this dose the method failed its check. With La, Al and Y, mean shifts from the blank were 0.165 V off, where predicting no shift gives 0.166, though the three came out in the measured order. From the stack with no layer, which wasn't the check's zero, they were 0.05 V off. The measured values were interpolated or scaled from other doses, and the other elements and quantities are unchecked at this one. Measured with Mg alone, in other stacks: −0.2 V (Ritzenthaler et al., ICICDT 2015) and −0.5 V (Sato et al., VLSI Symposium 2008), both at unknown doses. No measured shift was compared for W.", "limits": "There is no silicon channel, gate metal or fixed charge, and the layer was put at the interface by hand. The potentials have no explicit long-range electrostatics. PET-MAD's energies favour large dipoles more than r²SCAN's do, so it probably exaggerates differences between layers. The slab's free faces can set its gap. The melt's height is fixed by an assumed volume for each oxide, which the added thickness mostly repeats.", "note": "This is one small glass. Its step scatters from glass to glass by 0.6 to 1.2 V, depending on the layer, so only the mean of many is a prediction. A state's shares are as the DFT code divides it among the atoms, and another division would give other shares.", "zero_of_the_shifts": "The blank only adds HfO₂ to HfO₂, which should shift nothing, yet its vacuum step lies 0.21 ± 0.05 V from that of the stack with no layer, for an unknown cause. So the zero of these shifts is unsure by about that much, and those from the blank were mostly more negative than the measured ones.", "threshold_shift_of_all_cells_V": {"mean": -0.209, "standard_error": 0.069, "cells": 128, "mean_from_the_stack_with_no_layer": 0.004}, "r2SCAN": {"vacuum_step_hafnia_less_silica_eV": -2.224, "slab_gap_eV": 3.3, "highest_filled_state_shares": {"Si": 0.04, "O": 0.95, "Hf": 0.0, "Mg": 0.02, "W": 0.0}, "lowest_empty_state_shares": {"Si": 0.01, "O": 0.38, "Hf": 0.04, "Mg": 0.01, "W": 0.56}, "threshold_shift_V": 0.784, "largest_force_left_eV_per_angstrom": 0.087, "dopants": {"Mg": {"effective_coordination_number": 3.62, "oxygen_bond_angstrom": 1.975, "share_of_its_oxygens_on_Si": 0.62, "share_of_its_oxygens_on_Hf": 0.38}, "W": {"effective_coordination_number": 3.83, "oxygen_bond_angstrom": 1.786, "share_of_its_oxygens_on_Si": 0.25, "share_of_its_oxygens_on_Hf": 0.38}}, "Si_O_Si_bridges": 44, "oxygens_on_one_Si": 8, "O_O_bonds": 0}, "structure_from_the_learned_potentials": {"cell_angstrom": [10.5, 10.5, 28.0], "elements": "Si Si Si O O Si O Si O O O O O Si O Si O Si O O O Si O O Si O O O O O Si Si Si O Si Si O Si O O O O Si O Si O O O O O Si Si O O O Si Si O O O Si O O Si O O O O O O O O O O Hf O Hf Hf Hf O O Hf O O O O O O Hf Hf O Hf Hf O O Hf Hf O O Hf Hf Hf O O O Hf O Hf O Hf Hf O O O O O Hf O O Hf O O O O O O O O O O Hf O O O O O Hf O O Hf O O O Hf Mg O O O O W O W O O O Mg", "tags": "011111111000010101011101111100100011001111100111110000000001000010010111211122221121122112212122121221212111221211121122111121211211222121222221111111111111", "positions_angstrom": [[6.223, 4.49, 6.514], [5.99, 4.696, 9.42], [8.885, 2.043, 10.644], [5.445, 3.71, 10.546], [9.855, 8.025, 14.636], [1.588, 5.432, 10.785], [0.959, 4.938, 9.363], [9.737, 6.686, 15.46], [0.709, 5.125, 12.132], [4.187, 0.811, 5.863], [7.568, 8.087, 5.965], [6.368, 3.982, 8.042], [7.666, 4.291, 5.766], [5.208, 7.224, 12.505], [9.73, 7.758, 7.446], [4.504, 1.217, 12.041], [4.166, 2.169, 8.057], [9.266, 9.963, 11.484], [9.373, 4.705, 7.7], [10.136, 8.67, 10.971], [3.427, 0.249, 12.767], [2.794, 9.281, 12.485], [4.89, 8.663, 6.318], [3.786, 8.024, 12.663], [0.116, 9.385, 14.109], [7.176, 5.749, 9.916], [7.674, 10.09, 10.98], [9.944, 0.799, 10.824], [3.679, 10.112, 8.157], [10.27, 10.38, 7.174], [7.455, 0.088, 9.356], [9.988, 9.17, 8.187], [6.169, 7.696, 6.774], [6.127, 0.39, 8.339], [6.085, 6.987, 9.701], [4.362, 4.24, 11.687], [9.416, 6.224, 5.416], [9.2, 7.764, 5.911], [9.754, 3.326, 10.079], [2.986, 4.65, 10.946], [6.115, 7.555, 13.752], [0.594, 10.278, 15.339], [1.148, 8.519, 10.327], [8.571, 9.499, 8.865], [10.389, 3.931, 8.713], [5.801, 7.794, 11.053], [7.914, 1.647, 9.421], [8.397, 2.607, 12.036], [1.693, 7.026, 10.547], [9.506, 10.014, 13.086], [9.216, 4.729, 6.07], [3.746, 9.859, 6.537], [6.428, 7.874, 8.397], [5.076, 3.48, 5.908], [2.205, 9.547, 5.996], [0.645, 10.102, 5.84], [0.906, 2.618, 6.171], [0.977, 9.071, 8.808], [0.717, 1.18, 5.368], [4.898, 5.936, 9.239], [3.995, 2.358, 6.437], [5.842, 6.102, 6.476], [2.51, 2.918, 6.045], [4.596, 0.791, 8.82], [4.562, 0.911, 10.437], [0.59, 2.769, 7.791], [10.373, 3.712, 5.494], [2.274, 9.463, 10.962], [10.183, 8.895, 5.145], [0.763, 2.89, 13.467], [5.904, 0.753, 12.809], [5.039, 5.594, 12.303], [9.722, 4.727, 21.033], [2.696, 8.923, 17.105], [7.811, 4.892, 17.423], [1.106, 3.398, 18.723], [0.973, 0.592, 21.326], [6.222, 8.501, 22.422], [2.718, 3.254, 22.425], [6.222, 9.975, 21.033], [9.628, 4.021, 17.217], [9.68, 2.372, 18.713], [6.222, 2.002, 20.84], [0.93, 0.879, 19.165], [2.714, 0.935, 17.182], [4.47, 1.958, 22.798], [0.972, 1.963, 22.798], [4.443, 0.856, 19.167], [6.176, 2.291, 18.716], [9.722, 3.256, 22.425], [2.723, 9.977, 21.039], [9.755, 7.691, 18.757], [6.219, 3.253, 22.424], [7.934, 8.728, 19.004], [0.972, 7.211, 22.798], [9.725, 8.505, 22.427], [4.402, 10.142, 17.365], [2.722, 2.005, 20.839], [6.432, 2.435, 14.957], [4.472, 0.591, 21.324], [4.47, 5.839, 21.318], [7.985, 10.237, 17.464], [6.225, 7.251, 20.836], [4.553, 6.102, 19.193], [7.968, 1.958, 22.796], [0.926, 10.183, 17.286], [6.286, 8.872, 17.035], [2.656, 2.06, 18.792], [7.973, 7.208, 22.791], [0.971, 5.844, 21.322], [6.232, 7.638, 18.721], [0.968, 4.405, 22.851], [4.193, 3.397, 18.649], [8.214, 6.206, 15.712], [4.75, 0.055, 15.346], [4.47, 4.399, 22.846], [0.948, 4.931, 17.442], [0.958, 6.127, 19.173], [9.728, 2.007, 20.841], [2.723, 8.503, 22.425], [10.336, 6.656, 17.0], [9.64, 9.058, 17.251], [0.174, 5.536, 14.789], [7.941, 0.928, 19.188], [7.97, 4.4, 22.847], [8.024, 6.17, 18.98], [9.724, 9.977, 21.038], [4.468, 8.646, 18.876], [1.875, 3.821, 15.945], [6.221, 4.724, 21.033], [2.674, 7.58, 18.67], [9.643, 1.082, 17.256], [4.473, 7.206, 22.791], [2.721, 7.254, 20.838], [9.732, 7.257, 20.839], [1.476, 8.941, 13.352], [7.971, 5.839, 21.32], [0.994, 8.708, 18.934], [2.719, 4.727, 21.036], [7.972, 0.589, 21.325], [4.474, 9.648, 22.85], [7.97, 9.649, 22.85], [0.974, 9.653, 22.855], [4.52, 5.031, 17.549], [6.669, 7.531, 15.512], [3.061, 4.739, 13.672], [6.155, 3.79, 17.207], [2.771, 6.015, 17.234], [7.66, 10.351, 15.286], [1.485, 4.304, 14.207], [6.199, 0.94, 17.291], [6.246, 0.772, 14.633], [7.907, 3.423, 18.936], [6.049, 6.312, 17.098], [4.196, 2.763, 12.417], [9.886, 3.752, 12.211]]}, "structure_after_r2SCAN": {"cell_angstrom": [10.5, 10.5, 28.0], "elements": "Si Si Si O O Si O Si O O O O O Si O Si O Si O O O Si O O Si O O O O O Si Si Si O Si Si O Si O O O O Si O Si O O O O O Si Si O O O Si Si O O O Si O O Si O O O O O O O O O O Hf O Hf Hf Hf O O Hf O O O O O O Hf Hf O Hf Hf O O Hf Hf O O Hf Hf Hf O O O Hf O Hf O Hf Hf O O O O O Hf O O Hf O O O O O O O O O O Hf O O O O O Hf O O Hf O O O Hf Mg O O O O W O W O O O Mg", "tags": "011111111000010101011101111100100011001111100111110000000001000010010111211122221121122112212122121221212111221211121122111121211211222121222221111111111111", "positions_angstrom": [[6.223, 4.49, 6.514], [5.955, 4.717, 9.401], [8.866, 2.061, 10.602], [5.384, 3.752, 10.538], [9.684, 8.258, 14.63], [1.503, 5.49, 10.809], [0.906, 4.982, 9.383], [9.474, 6.943, 15.456], [0.612, 5.198, 12.165], [4.187, 0.811, 5.863], [7.568, 8.087, 5.965], [6.368, 3.982, 8.042], [7.666, 4.291, 5.766], [5.06, 7.289, 12.483], [9.73, 7.758, 7.446], [4.404, 1.302, 12.013], [4.166, 2.169, 8.057], [9.2, 10.009, 11.451], [9.373, 4.705, 7.7], [10.065, 8.694, 10.991], [3.351, 0.327, 12.758], [2.679, 9.374, 12.521], [4.89, 8.663, 6.318], [3.632, 8.082, 12.66], [-0.018, 9.594, 14.112], [7.113, 5.775, 9.94], [7.614, 10.136, 10.943], [9.916, 0.812, 10.775], [3.679, 10.112, 8.157], [10.27, 10.38, 7.174], [7.458, 0.106, 9.319], [9.988, 9.17, 8.187], [6.169, 7.696, 6.774], [6.127, 0.39, 8.339], [6.021, 7.005, 9.69], [4.295, 4.3, 11.65], [9.416, 6.224, 5.416], [9.2, 7.764, 5.911], [9.758, 3.335, 10.079], [2.9, 4.714, 10.968], [5.957, 7.674, 13.72], [0.342, 10.559, 15.325], [1.078, 8.558, 10.345], [8.571, 9.499, 8.865], [10.389, 3.931, 8.713], [5.657, 7.818, 11.022], [7.929, 1.663, 9.357], [8.342, 2.613, 11.985], [1.633, 7.078, 10.594], [9.404, 10.164, 13.044], [9.216, 4.729, 6.07], [3.746, 9.859, 6.537], [6.428, 7.874, 8.397], [5.076, 3.48, 5.908], [2.205, 9.547, 5.996], [0.645, 10.102, 5.84], [0.906, 2.618, 6.171], [0.977, 9.071, 8.808], [0.717, 1.18, 5.368], [4.854, 5.943, 9.201], [3.995, 2.358, 6.437], [5.842, 6.102, 6.476], [2.51, 2.918, 6.045], [4.596, 0.791, 8.82], [4.517, 0.946, 10.431], [0.59, 2.769, 7.791], [10.373, 3.712, 5.494], [2.138, 9.547, 11.012], [10.183, 8.895, 5.145], [0.633, 3.05, 13.618], [5.808, 0.926, 12.818], [4.921, 5.646, 12.326], [9.381, 5.155, 21.018], [2.381, 9.297, 17.092], [7.478, 5.255, 17.424], [0.771, 3.798, 18.748], [0.632, 1.02, 21.311], [5.881, 8.929, 22.408], [2.377, 3.682, 22.41], [5.881, 10.402, 21.019], [9.305, 4.382, 17.234], [9.353, 2.764, 18.697], [5.881, 2.43, 20.825], [0.607, 1.28, 19.159], [2.389, 1.315, 17.166], [4.129, 2.386, 22.783], [0.631, 2.39, 22.783], [4.104, 1.261, 19.15], [5.829, 2.686, 18.695], [9.381, 3.684, 22.41], [2.382, 10.405, 21.025], [9.423, 8.073, 18.741], [5.878, 3.681, 22.41], [7.601, 9.125, 19.016], [0.631, 7.638, 22.784], [9.384, 8.933, 22.412], [4.066, 10.532, 17.338], [2.381, 2.433, 20.825], [6.12, 2.815, 14.882], [4.131, 1.019, 21.31], [4.129, 6.267, 21.304], [7.669, 10.616, 17.474], [5.884, 7.679, 20.821], [4.222, 6.496, 19.17], [7.627, 2.386, 22.782], [0.597, 10.552, 17.276], [6.003, 9.227, 17.003], [2.319, 2.46, 18.769], [7.632, 7.636, 22.777], [0.63, 6.272, 21.308], [5.912, 8.022, 18.695], [0.627, 4.833, 22.837], [3.853, 3.799, 18.638], [7.939, 6.507, 15.699], [4.496, 0.405, 15.333], [4.13, 4.827, 22.831], [0.63, 5.302, 17.442], [0.624, 6.526, 19.169], [9.387, 2.435, 20.827], [2.382, 8.931, 22.41], [10.011, 7.009, 17.012], [9.305, 9.423, 17.236], [-0.055, 5.764, 14.871], [7.621, 1.336, 19.177], [7.629, 4.828, 22.833], [7.687, 6.564, 18.966], [9.383, 10.405, 21.024], [4.157, 9.048, 18.848], [1.67, 4.142, 16.064], [5.88, 5.152, 21.018], [2.351, 7.974, 18.653], [9.342, 1.456, 17.251], [4.132, 7.634, 22.777], [2.38, 7.682, 20.823], [9.392, 7.684, 20.824], [1.391, 9.117, 13.466], [7.63, 6.267, 21.306], [0.664, 9.101, 18.91], [2.378, 5.155, 21.022], [7.631, 1.017, 21.31], [4.133, 10.076, 22.835], [7.63, 10.077, 22.836], [0.633, 10.081, 22.84], [4.176, 5.414, 17.518], [6.378, 7.825, 15.505], [2.882, 4.926, 13.785], [5.819, 4.162, 17.197], [2.437, 6.421, 17.239], [7.442, 10.776, 15.322], [1.295, 4.532, 14.281], [5.877, 1.319, 17.289], [6.009, 1.128, 14.644], [7.564, 3.814, 18.931], [5.729, 6.672, 17.083], [4.06, 2.845, 12.391], [9.822, 3.769, 12.209]]}, "run_times": ["melt and quench of 2 cells with the learned potential PET-MAD, 64 runs (156 atoms): 2,168 to 6,032 s each on 4 vCPUs (AMD EPYC, Intel Xeon).", "r²SCAN relaxation, 128 runs (156 atoms): 76 to 901 s each on 16 vCPUs (AMD EPYC, Intel Xeon).", "HSE06 single point, 4 runs (156 atoms): 387 to 695 s each on 16 vCPUs (AMD EPYC)."]}